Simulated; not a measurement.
{"formula": "W3MoTe4Se4", "space_group": "P3m1", "property": "electronic permittivity and Born charges", "method": {"name": "HSE06 perturbation theory, with the ions held, on the structure from r²SCAN+rVV10", "program": "dft", "known_error": "In our tests of HSE06 on 19 crystals without moments, the electronic permittivity was typically 2% from the measured one, and at worst 35% too low."}, "notes": ["The indices and the reflectance, at normal incidence, hold well below the gap and above the vibrations, and the polarisability is by Clausius and Mossotti's relation. A single permittivity is a mean over directions, and the single index and the reflectance follow from the mean electronic permittivity. The principal indices are listed lowest first, and the birefringence is their spread.", "Tensors have x along a and y in the plane of a and b, and a Born tensor is that of the atom at its site's listed position, with a row for each direction of the field. An element's sites are numbered in the structure's order.", "The structure's stability wasn't tested in HSE06.", "The values leave out spin–orbit coupling.", "The remaining notes are on the crystal's structure and ground state.", "Without spin–orbit coupling, a narrow gap in r²SCAN+rVV10 of a compound of Sb, Te, Hg or Tl can be too wide as well as too narrow.", "With spin–orbit coupling a gap in r²SCAN+rVV10 is usually too narrow, so it needn't be nearer the real one than the gap without."], "caution": "Some of these results are doubtful; see the notes after them.", "structure": {"cell": {"a": 3.412, "c": 27.417}, "sites": [["W", "1a", 0, 0, 0], ["W", "1a", 0, 0, 0.4862], ["W", "1b", "1/3", "2/3", 0.2363], ["Mo", "1b", "1/3", "2/3", 0.75], ["Te", "1a", 0, 0, 0.6828], ["Te", "1a", 0, 0, 0.8173], ["Te", "1b", "1/3", "2/3", 0.4187], ["Te", "1b", "1/3", "2/3", 0.5537], ["Se", "1a", 0, 0, 0.1769], ["Se", "1a", 0, 0, 0.2956], ["Se", "1b", "1/3", "2/3", 0.0593], ["Se", "1b", "1/3", "2/3", 0.9406]], "relaxed_in": "r²SCAN+rVV10", "starting_structure": "a calculated one from the Alexandria database"}, "values": {"electronic_permittivity": 13.2, "refractive_index": 3.63, "principal_refractive_indices": [2.647, 4.03, 4.03], "birefringence": 1.383, "reflectance_below_the_gap": 0.322, "electronic_polarisability_Å3_per_formula_unit": 52.9, "electronic_permittivity_tensor": [[16.2, 0, 0], [0, 16.2, 0], [0, 0, 7.01]], "born_charges_e": [{"site": "W1", "mean": -1.04, "tensor": [[-1.16, 0, 0], [0, -1.16, 0], [0, 0, -0.81]]}, {"site": "W2", "mean": -2.11, "tensor": [[-2.72, 0, 0], [0, -2.72, 0], [0, 0, -0.88]]}, {"site": "W3", "mean": -1.04, "tensor": [[-1.16, 0, 0], [0, -1.16, 0], [0, 0, -0.8]]}, {"site": "Mo", "mean": -2.53, "tensor": [[-3.33, 0, 0], [0, -3.33, 0], [0, 0, -0.94]]}, {"site": "Te1", "mean": 1.27, "tensor": [[1.66, 0, 0], [0, 1.66, 0], [0, 0, 0.48]]}, {"site": "Te2", "mean": 1.26, "tensor": [[1.66, 0, 0], [0, 1.66, 0], [0, 0, 0.47]]}, {"site": "Te3", "mean": 1.05, "tensor": [[1.36, 0, 0], [0, 1.36, 0], [0, 0, 0.43]]}, {"site": "Te4", "mean": 1.05, "tensor": [[1.36, 0, 0], [0, 1.36, 0], [0, 0, 0.42]]}, {"site": "Se1", "mean": 0.52, "tensor": [[0.58, 0, 0], [0, 0.58, 0], [0, 0, 0.39]]}, {"site": "Se2", "mean": 0.53, "tensor": [[0.58, 0, 0], [0, 0.58, 0], [0, 0, 0.43]]}, {"site": "Se3", "mean": 0.52, "tensor": [[0.58, 0, 0], [0, 0.58, 0], [0, 0, 0.39]]}, {"site": "Se4", "mean": 0.53, "tensor": [[0.58, 0, 0], [0, 0.58, 0], [0, 0, 0.42]]}]}, "ground_state": {"method": "r²SCAN+rVV10", "program": "dft", "energy_above_hull_meV_per_atom": 42, "magnetic_order": "none"}, "notes_on_the_results": {"notes": ["Those differ slightly, which adds to the error of any difference between the runs, and can by itself fail a check.", "The field's k-mesh was a little too coarse. So HSE06's response is corrected by two thirds of the change that r²SCAN shows from that mesh to a converged one, since HSE06's electronic permittivity changed by about that share in our tests. Uncorrected, the mean electronic permittivity is 12.93.", "Where the gap without exact exchange is narrow or closed, as it is here, HSE06's electronic permittivity can be far off."]}, "run_times": {"this_property": ["HSE06 single point (12 atoms, 49 k-points): 53 s on 16 vCPUs (Intel Xeon).", "HSE06 DFPT permittivity and Born charges with their ground state (12 atoms, 49 k-points): 12 min on 32 vCPUs (Intel Xeon).", "r²SCAN DFPT permittivity and Born charges with their ground state (12 atoms, 49 k-points): 59 s on 16 vCPUs (AMD EPYC).", "r²SCAN DFPT permittivity and Born charges with their ground state (12 atoms, 144 k-points, further k-points of its own for the field's response): 39 s on 16 vCPUs (AMD EPYC).", "Together these used 7.1 vCPU-hours."]}}